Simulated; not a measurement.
{"formula": "YMo6Te8", "space_group": "R-3", "property": "vacancy", "of": {"defect": "Te vacancy", "site": ["Te", "6c", 0, 0, 0.2363], "charge": 0}, "method": {"name": "r²SCAN+rVV10 supercell, relaxed in a fixed cell", "program": "dft", "known_error": "In 25 pure metals the vacancy's energy was 0.3 eV from the measured one on average and up to 1.1 eV off; no alloy or metallic compound was checked, and of magnetic compounds only two oxides, whose O vacancies were 0.3 and 0.9 eV too high."}, "notes": ["It is in a supercell of 60 atoms that repeats every 12.3 Å.", "In the compound the chemical potential of Te is at most its element's, and wherever it is lower, the vacancy costs less by as much.", "An element's sites are numbered in the order in which the structure lists them.", "The values leave out spin–orbit coupling."], "values": {"formation_energy_with_its_atom_put_in_its_element_eV": 2.39, "the_same_with_no_atom_moved_eV": 2.75, "element_as": "trigonal Te (space group P3_121)", "change_of_net_moment_muB": 0.0}, "structure": {"cell": {"a": 10.045, "c": 12.57}, "sites": [["Y", "3a", 0, 0, 0], ["Mo", "18f", 0.0135, 0.161, 0.4111], ["Te", "6c", 0, 0, 0.2363], ["Te", "18f", 0.0075, 0.6368, 0.749]], "relaxed_in": "r²SCAN+rVV10", "starting_structure": "a guess, made by putting other elements into another crystal's structure, and relaxing or resizing it with learned potentials"}, "ground_state": {"method": "r²SCAN+rVV10", "program": "dft", "energy_above_hull_meV_per_atom": 45, "magnetic_order": "none"}, "notes_on_the_results": {"notes": ["Of the sites that DFT relaxed, the cheapest is Te1.", "Relaxing moves the nearest atoms: 3 Mo by 0.04 Å inwards; 1 Y by 0.06 Å inwards.", "A learned potential (PET-OMat) gave DFT its first guesses, and found no other low minimum by pushing the atoms around this vacancy. Also relaxed: Te2, 0.57 eV higher (its largest move is Y's 0.36 Å). That comparison is only on the relaxation's coarser k-points.", "The remaining notes are on the crystal's structure and ground state.", "The ground state's Fermi level lies about 0.2 eV below a gap of about 0.5 eV, with 1 hole between them for every 15 atoms."]}, "run_times": {"this_property": ["The learned potential PET-OMat, relaxations of a supercell with a vacancy (59 atoms, 2 defect positions): 34 s on 16 vCPUs (AMD EPYC).", "r²SCAN+rVV10 relaxation in a fixed cell, 4 runs (3×3×3 k-mesh): from 1.9 min (59 atoms, 6 steps) to 5.3 min (59 atoms, 7 steps) on 16 vCPUs (Intel Xeon), summing to 16 min.", "r²SCAN+rVV10 single point, 11 runs: from 12 s (15 atoms, 108 k-points) to 7.0 min (59 atoms, 3×3×3 k-mesh, spin-polarised) on 16 vCPUs (Intel Xeon), summing to 36 min.", "Together these used 14 vCPU-hours.", "Its runs, timed or not, include those on the perfect crystal, but not any shared ones behind its element's energy."]}}